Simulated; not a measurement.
{"formula": "Nb2RhIrSn2", "space_group": "Pm", "property": "orbital make-up of the electronic states", "method": {"name": "r²SCAN, with Löwdin's projections of the states", "program": "our DFT code", "known_error": "In our tests on 61 crystals, our DFT code and VASP agreed within 0.05 eV on a centre and 1 point on a share nine times in ten, but another choice of orbitals often changes a share by 10 to 60% of itself, and typically moves a centre by 0.1 eV, or by 0.3 for an early metal's d and 0.7 for a metal's p."}, "notes": ["Our DFT code projects the states on free atoms' orbitals, made orthogonal by Löwdin's method, and our own script averages over energy, so counts and shares are approximate.", "A shell's centre is the mean energy of the middle 80% of its filled states, over all its element's atoms, and its marks are the means around their 10% and 90% points. Its count includes its share of the bonds, so a formally empty shell has one too.", "Energies are from the valence-band top, and states are counted down to −12 eV, or −17 for Nb 4d, Sn 5s and Sn 5p. A shell may have gaps between its marks, so its centre is a mean and needn't be a level. Weight in a distant band can pull a mark far out, and the centre too.", "The shares of the highest filled and the lowest empty state are means over any states that are degenerate with them. Those within 0.3 eV can differ, since a flatter band nearby can outweigh that state.", "The rest of the states lies in shells that aren't named, such as most elements' outer s, or in no orbital, as between the atoms. Most metals' empty p shells aren't projected on, so their neighbours' counts and shares take in part of that weight.", "These states are calculated without spin–orbit coupling, which would split Ir 5d and Sn 5p.", "The remaining notes are on the crystal's structure and ground state.", "In an intermetallic compound, boride, carbide or silicide of a transition metal, the gap in r²SCAN can be too wide as well as too narrow."], "values": {"filled_shells": {"Nb 4d": {"electrons_per_atom": 4.1, "centre_eV": -1.99, "lower_mark_eV": -5.0, "upper_mark_eV": -0.4}, "Rh 4d": {"electrons_per_atom": 8.3, "centre_eV": -2.82, "lower_mark_eV": -4.2, "upper_mark_eV": -1.4}, "Ir 5d": {"electrons_per_atom": 8.0, "centre_eV": -3.02, "lower_mark_eV": -4.5, "upper_mark_eV": -1.5}, "Sn 5s": {"electrons_per_atom": 1.3, "centre_eV": -7.68, "lower_mark_eV": -8.8, "upper_mark_eV": -3.2}, "Sn 5p": {"electrons_per_atom": 2.9, "centre_eV": -2.69, "lower_mark_eV": -4.9, "upper_mark_eV": -0.5}}, "shares_within_0.3_eV_of_the_valence_band_top_percent": {"Nb 4d": 38, "Sn 5p": 29, "Ir 5d": 16, "Rh 4d": 12, "the rest": 5}, "shares_within_0.3_eV_of_the_conduction_band_bottom_percent": {"Nb 4d": 90, "Sn 5p": 5, "Rh 4d": 1, "Ir 5d": 1, "the rest": 2}, "shares_of_the_highest_filled_state_percent": {"Sn 5p": 64, "Ir 5d": 16, "Nb 4d": 9, "Rh 4d": 5, "the rest": 5}, "shares_of_the_lowest_empty_state_percent": {"Nb 4d": 99, "the rest": 1}}, "structure": {"cell": {"a": 7.575, "b": 4.373, "c": 14.502, "beta": 100.02}, "sites": [["Nb", "1a", 0, 0, 0], ["Nb", "1a", 0.2492, 0, 0.7493], ["Nb", "1a", 0.4988, 0, 0.4987], ["Nb", "1a", 0.7495, 0, 0.2492], ["Nb", "1b", 0.0013, 0.5, 0.4998], ["Nb", "1b", 0.2508, 0.5, 0.2499], ["Nb", "1b", 0.5007, 0.5, 1], ["Nb", "1b", 0.7512, 0.5, 0.7497], ["Rh", "1a", 0.0626, 0, 0.1874], ["Rh", "1a", 0.5628, 0, 0.6868], ["Rh", "1a", 0.8125, 0, 0.4366], ["Rh", "1b", 0.563, 0.5, 0.1875], ["Ir", "1a", 0.3129, 0, 0.9373], ["Ir", "1b", 0.0624, 0.5, 0.6868], ["Ir", "1b", 0.3125, 0.5, 0.4366], ["Ir", "1b", 0.8128, 0.5, 0.9374], ["Sn", "1a", 0.1216, 0, 0.3734], ["Sn", "1a", 0.3755, 0, 0.1262], ["Sn", "1a", 0.6245, 0, 0.8731], ["Sn", "1a", 0.8715, 0, 0.623], ["Sn", "1b", 0.1256, 0.5, 0.8748], ["Sn", "1b", 0.3786, 0.5, 0.6254], ["Sn", "1b", 0.6281, 0.5, 0.3743], ["Sn", "1b", 0.8759, 0.5, 0.1263]], "relaxed_in": "r²SCAN", "starting_structure": "a calculated one from the Open Quantum Materials Database"}, "ground_state": {"method": "r²SCAN", "program": "our DFT code", "energy_above_hull_meV_per_atom": 0, "magnetic_order": "none"}, "run_times": {"this_property": ["Our DFT code, r²SCAN single point with density of states (24 atoms, 84 k-points, 416-point k-mesh for the density of states): 3.6 min on 16 vCPUs (AMD EPYC)."]}}